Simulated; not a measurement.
{"property": "capture of carriers at a defect's level", "host": "monoclinic HfO₂", "formula": "HfO2", "space_group": "P2_1/c", "defect": "an interstitial O", "symbol": "O_i", "level": "(-1/-2)", "series": ["Capture at the levels of O_i in monoclinic HfO₂", "Capture at the (-1/-2) level of O_i in monoclinic HfO₂, alone and with a neighbouring defect", "Capture at the (-1/-2) level of interstitials in monoclinic HfO₂", "Capture at the (-1/-2) level of interstitial O, in several hosts"], "method": "Every value is calculated by DFT, and not measured, in our plane-wave PAW DFT code. Each is under its method's name: the screened hybrid HSE06; DD-r²SCAN, which is r²SCAN with a share of 1/ε∞ = 0.22 of unscreened exact exchange; the middle-range hybrid HISS; or plain r²SCAN, whose gap is too narrow. The cell has 144 sites, on r²SCAN's lattice, with one mean-value k-point and smooth cutoffs centred on 510 eV (HSE06 and HISS) and 540 eV (DD-r²SCAN and r²SCAN). Each charge's start came from a search of many sites, shapes and spins in r²SCAN and HSE06, on an earlier build. HSE06 relaxed those starts. To find two states that a downhill path joins, one charge's structure is then given the other charge and relaxed. Each method relaxed both states at those spins, and followed each along the line through the minima, with closed shells kept unpolarised. Lower electronic states were searched for at both minima's structures, and not at the other points. The points take a looser SCF tolerance than the default, which moved a test's energy by under 0.2 meV. Where the carrier leaves its orbital on the defect, the difference of the two curves is extended as a straight line. Levels have Kumagai and Oba's correction (Phys. Rev. B 89, 195205), and count from that method's own band edges. The ions beyond the cell are added, as a second vibration that a point charge displaces, to the relaxation energies, Huang–Rhys factors, light, barriers and cross-sections. Cross-sections follow Alkauskas, Yan and Van de Walle (Phys. Rev. B 90, 075202), on each method's anharmonic curves. All take HSE06's electron–phonon coupling with the bands within 26 meV of the edge, uncorrected for the cell's charge, and a point charge's Sommerfeld factor at HSE06's harmonic mean mass. That analysis is by our own code. There is no spin–orbit coupling, dispersion term, vibrational entropy or narrowing of the gap by vibrations.", "lab_check": {"result": "This kind missed most of the marks that were set before it was compared with measurements. Only its levels passed. The figures are HSE06's, mostly for Si, Ge and GaN, and no gate oxide or silicon nitride was checked.", "levels": "Passed in HSE06 and DD-r²SCAN, and missed in the other two. 55 of 57 were found, and missed by 0.13 eV on average (10% of the gap), and by up to 0.67. DD-r²SCAN's missed by 0.13, HISS's by 0.18 and r²SCAN's by 0.28. Differences within a host missed by 0.14 eV, which is 90% of their mean size, though those over 0.2 eV had the right sign in 93% of pairs. The only three in oxides (Ga₂O₃ and ZnO) were all about 0.4 eV too shallow (34 to 71% of their depth). HSE06's gaps of GaN and AlN are 8% too narrow, and the other hybrids' 5 to 16% too wide. Oxides' gaps may be further off.", "relaxation_energies": "Missed. 20 were too large by 0.17 eV on average (53% of the measured mean), as an offset and not a factor, and the other hybrids' were larger still. In GaN about 0.07 eV of that comes from how the measured ones are defined. Changes within a host were good to 28%, and those over 0.1 eV had the right sign in 96% of pairs. Ten phonon energies were 37% too low, largely as they leave out the ions beyond the cell.", "light": "Missed. All 16 energies were too low, by 0.45 eV on average (17%; DD-r²SCAN's missed by 12% and HISS's by 11%) and by up to 1.3 in ZnO, though changes over 0.2 eV within a host all had the right sign. Ten widths in GaN were within 11% on average, but their order was unreliable.", "cross_sections": "Missed badly. 30 of 44 got a value. The 16 that release under three times their relaxation energy were off by a median factor of 10, and by up to 10⁵. The other 14 were off by a median factor of about 6,000, and by up to 10¹⁰ or more, nearly all too low, as were all 7 at attractive centres.", "barriers": "Missed. The cross-sections' own had a value for only 11, which missed by 0.02 eV on average, or as much as their size. Of the 16 classical barriers on the curves, 8 were under 0.1 eV, and the rest were 0.12 to 2.3 eV. So a high barrier or a small cross-section here doesn't show that the real capture is slow."}, "known_error": "A random sample, of 69 levels of 25 defects, was repeated in HSE06 in a cell about twice as large, at one k-point. In gaps over 2 eV the levels moved by 0.3% of the gap on average, the relaxation energies by 1.5% of their mean and the barriers by 5% of theirs. In narrower gaps those were 1.3%, 7% and 27%, the last mostly in a few cases. Cross-sections typically moved under twofold, but at worst by over 10⁵ (in Ge). By the later, fuller set of those repeats, about one in nine distances between the minima, and one in seven Huang–Rhys factors, moved by 10% or more. Searching 26 crossings in all coordinates changed their barriers by about 20% of their mean, and lowered 5 by over 0.1 eV. In a small cell, VASP's HSE06 repeated 172 sums of the two relaxation energies to 0.3% of their mean in the wider gaps, and to 0.5% in the narrower. In one more it ended in another electronic state, and was 55% higher. A barrier that rests on an extended curve is rough. Searching 61 defects again, with three times the random moves, found a lower state at 7 of their 183 stable charges (4%).", "definitions": "Q is the mass-weighted distance along the straight line from the higher charge's minimum (x = 0) to the lower's (x = 1). A charge's relaxation energy is its energy at the other's structure above its own minimum. Its phonon energy is from the cell's curvature along Q about that minimum, and its Huang–Rhys factor counts the phonons in its relaxation. A barrier on the curves is the least classical energy at which the two states meet, with the carrier at its band's edge. Tunnelling or a crossing off the line can make a real activation energy far lower, and a repulsive centre's field adds to it. Marcus's is (released − λ)²/4λ, for the mean relaxation energy λ, where the two are within twofold. A capture is inverted if it releases more than the final charge's relaxation energy. Light's energies are vertical ones, between the level and that band's edge. They're given where they lie in the gap and both charges keep the carrier on the defect, and don't show that it glows. A width is at half height, for a Gaussian. It takes one vibration along the line for all those in the cell, and so is narrower than they would give wherever soft and stiff ones both take part. A cross-section is for direct capture by many phonons alone, into one final structure, and is the coefficient over √(3kT/m), with the density-of-states mass. It leaves out capture through excited or hydrogen-like states, other vibrations, Auger capture and light, so a real one can be far larger. The carrier is taken to be in its band, though many oxides trap holes by themselves. A host's atom between the sites, with an empty site beside it, has sometimes just swung aside by about 1 Å, with its bonds whole. A small v is a vacancy.", "notes_with_values_in_HSE06_unless_they_name_another_method": ["In this host HSE06 traps a hole with no defect, about 0.11 eV from its band's edge. So a defect binds one only by as much as its level is deeper than that."], "band_gap_eV": {"HSE06": 5.72, "DD-r²SCAN": 6.58, "HISS": 6.58, "r²SCAN": 4.59}, "level_above_valence_band_eV": {"HSE06": 2.11, "DD-r²SCAN": 2.58, "HISS": 2.63, "r²SCAN": 1.39}, "distance_between_the_minima_u½Å": {"HSE06": 4.33, "DD-r²SCAN": 4.35, "HISS": 4.34, "r²SCAN": 4.23}, "longest_move_of_an_atom_Å": {"HSE06": 0.37, "DD-r²SCAN": 0.35, "HISS": 0.34, "r²SCAN": 0.37}, "part_of_each_relaxation_energy_from_ions_beyond_the_cell_eV": 0.28, "states": [{"charge": -1, "net_spin_μB": 1, "structure_in_HSE06": "One O lies between the sites, with 5 O at 2.04 to 2.63 Å and 3 Hf at 2.10 to 2.35 Å.", "relaxation_is_a_rough_one_from_an_extended_curve_in": "r²SCAN", "relaxation_energy_eV": {"HSE06": 1.55, "DD-r²SCAN": 1.63, "HISS": 1.73, "r²SCAN": 1.33}, "phonon_energy_meV": {"HSE06": 25, "DD-r²SCAN": 25, "HISS": 26, "r²SCAN": 24}, "Huang_Rhys_factor": {"HSE06": 54.0, "DD-r²SCAN": 56.0, "HISS": 59.0, "r²SCAN": 48.0}}, {"charge": -2, "net_spin_μB": 0, "structure_in_HSE06": "One O lies between the sites, with 3 Hf at 2.07 to 2.17 Å and 5 O at 2.33 to 2.60 Å. Of the host's other atoms, these have drawn together: Hf–O from 3.73 to 2.78 Å.", "relaxation_energy_eV": {"HSE06": 1.92, "DD-r²SCAN": 1.97, "HISS": 2.04, "r²SCAN": 1.74}, "phonon_energy_meV": {"HSE06": 27, "DD-r²SCAN": 28, "HISS": 28, "r²SCAN": 27}, "Huang_Rhys_factor": {"HSE06": 63.0, "DD-r²SCAN": 64.0, "HISS": 66.0, "r²SCAN": 58.0}}], "electron_capture": {"reaction": "O_i(-1) + e⁻ → O_i(-2)", "centre": "repulsive", "energy_released_eV": {"HSE06": 3.61, "DD-r²SCAN": 4.0, "HISS": 3.95, "r²SCAN": 3.19}, "barrier_rests_on_an_extended_curve_in": "r²SCAN", "Marcus's_barrier_eV": {"HSE06": 0.51, "DD-r²SCAN": 0.67, "HISS": 0.56, "r²SCAN": 0.45}, "emitted_light_eV": {"HSE06": 1.69, "DD-r²SCAN": 2.03, "HISS": 1.91, "r²SCAN": 1.46}, "its_width_at_0_K_eV": {"HSE06": 0.63, "DD-r²SCAN": 0.63, "HISS": 0.65, "r²SCAN": 0.6}, "absorbed_light_that_frees_the_carrier_eV": {"HSE06": 5.16, "DD-r²SCAN": 5.63, "HISS": 5.68}, "direct_multiphonon_cross_section_at_300_K_cm²": {"HSE06": 2.1e-21, "DD-r²SCAN": 4.1e-23, "HISS": 3e-22, "r²SCAN": 1.3e-20}, "its_range_among_the_hybrids_in_decades": 1.7, "in_HSE06": {"coupling_eV_per_u½Å": 0.0093, "coupling_taken_at": "O_i(-2)", "Sommerfeld_factor_at_300_K": 0.009, "coefficient_at_300_K_cm³_per_s": 2e-14, "cross_section_cm²": {"150 K": 1.8e-23, "450 K": 3.9e-20}, "its_activation_energy_near_300_K_eV": 0.19}}, "hole_capture": {"reaction": "O_i(-2) + h⁺ → O_i(-1)", "centre": "attractive", "energy_released_eV": {"HSE06": 2.11, "DD-r²SCAN": 2.58, "HISS": 2.63, "r²SCAN": 1.39}, "barrier_rests_on_an_extended_curve_in": "HSE06, DD-r²SCAN, HISS and r²SCAN", "barrier_on_the_curves_eV": {"HSE06": 0.07, "r²SCAN": 0.0}, "Marcus's_barrier_eV": {"HSE06": 0.02, "DD-r²SCAN": 0.09, "HISS": 0.07, "r²SCAN": 0.0}, "emitted_light_eV": {"HSE06": 0.56, "DD-r²SCAN": 0.95, "HISS": 0.9}, "its_width_at_0_K_eV": {"DD-r²SCAN": 0.52, "HISS": 0.55}, "absorbed_light_that_frees_the_carrier_eV": {"HSE06": 4.03, "DD-r²SCAN": 4.55, "HISS": 4.67, "r²SCAN": 3.13}, "doubts_on_the_cross_section": "An attractive centre often captures much faster through its hydrogen-like states. A value over 1.4e-14 cm² passes what s-wave scattering allows at 300 K, so it only shows that the capture is very fast.", "direct_multiphonon_cross_section_at_300_K_cm²": {"HSE06": 2.8e-15, "DD-r²SCAN": 1.3e-16, "HISS": 3.2e-16, "r²SCAN": 1.8e-14}, "its_range_among_the_hybrids_in_decades": 1.3, "in_HSE06": {"coupling_eV_per_u½Å": 0.003, "coupling_taken_at": "O_i(-1)", "Sommerfeld_factor_at_300_K": 30.0, "coefficient_at_300_K_cm³_per_s": 1.8e-08, "cross_section_cm²": {"150 K": 3.2e-15, "450 K": 2.7e-15}, "its_activation_energy_near_300_K_eV": 0.0}}, "agreement_between_methods": {"the_level_lies": {"in the gap's lower half": "HSE06, DD-r²SCAN, HISS and r²SCAN"}, "the_lower_barrier_on_the_curves_is": {"the hole's": "HSE06, DD-r²SCAN, HISS and r²SCAN"}, "the_electron's_capture_is": {"inverted": "HSE06, DD-r²SCAN, HISS and r²SCAN"}, "the_hole's_capture_is": {"inverted": "HSE06, DD-r²SCAN, HISS and r²SCAN"}, "range_of_λ_among_the_hybrids_as_percent_of_its_mean": 8}, "atoms_in_HSE06": {"orbital_that_takes_the_carrier": "By Löwdin's projections at x = 0.5 and one k-point, which can make like atoms differ, it has 51% on O1 (mostly p) and 30% on O2 (mostly p), and 1% on the half of the atoms that is furthest from the defect.", "bonds_and_near_distances_that_change_most_Å_from_-1_to_-2": ["O1–O2 2.04 → 2.39", "Hf4–O3 3.082 → 2.779", "Hf3–O1 2.348 → 2.071", "Hf3–O11 2.268 → 2.506", "Hf1–O10 2.272 → 2.409", "Hf3–O8 2.364 → 2.464", "O9–Hf3 2.316 → 2.412"], "columns": "atom | place at x = 0, in Å from the defect's middle | move to x = 1, in Å | moments at x = 0 and 1, in μB | Bader charges likewise", "nearest_atoms": ["O1 | 0.00 0.00 0.00 | 0.12 0.12 0.33 | 0.56 0.00 | -0.98 -1.34", "O2 | 0.29 -1.58 -1.26 | 0.00 -0.04 -0.03 | 0.36 0.00 | -1.14 -1.35", "Hf1 | 1.25 0.28 -1.66 | -0.08 -0.05 0.10 | 0.00 0.00 | 2.77 2.76", "Hf2 | 0.81 -1.84 0.88 | -0.05 0.03 -0.01 | 0.00 0.00 | 2.77 2.74", "O3 | -0.52 -0.82 2.09 | -0.09 -0.22 0.13 | 0.01 0.00 | -1.33 -1.35", "Hf3 | -1.84 0.57 1.34 | 0.17 -0.05 -0.06 | 0.01 0.00 | 2.78 2.75", "O4 | -0.87 2.25 0.68 | -0.09 0.12 0.02 | 0.03 0.00 | -1.34 -1.35", "O5 | -0.38 1.45 -2.08 | -0.07 -0.08 0.09 | 0.00 0.00 | -1.35 -1.36", "O6 | 2.50 -0.82 -0.05 | 0.01 -0.01 0.01 | 0.00 0.00 | -1.41 -1.41", "O7 | 2.01 1.75 -0.28 | 0.01 0.01 0.00 | 0.01 0.00 | -1.40 -1.40", "O8 | -3.12 1.70 -0.31 | -0.02 0.00 -0.01 | 0.00 0.00 | -1.41 -1.41", "O9 | -3.14 -0.89 2.58 | -0.02 0.01 -0.02 | 0.00 0.00 | -1.40 -1.40", "O10 | 2.41 1.80 -2.89 | 0.00 0.01 0.00 | 0.00 0.00 | -1.41 -1.41", "O11 | -3.52 1.75 2.31 | -0.04 0.03 0.04 | 0.00 0.00 | -1.41 -1.41", "Hf4 | -2.42 -2.33 3.99 | 0.04 0.04 -0.03 | 0.00 0.00 | 2.78 2.78"]}, "curves_in_HSE06": {"columns": "x | Q in u½Å | the cell's energy in eV above its own minimum, of O_i(-1) | of O_i(-2). Brackets mark a point that the curve leaves out, as one charge's electrons are changing their state there or before it, and a dash one that wasn't obtained.", "points": ["-1.25 | -5.40 | 2.616 | (7.241)", "-0.94 | -4.07 | 1.420 | (5.918)", "-0.63 | -2.75 | 0.618 | 4.338", "-0.32 | -1.40 | 0.152 | 2.853", "0.00 | 0.00 | 0.000 | 1.637", "0.25 | 1.08 | 0.086 | 0.925", "0.50 | 2.17 | 0.334 | 0.414", "0.75 | 3.25 | 0.734 | 0.104", "1.00 | 4.33 | 1.265 | 0.000", "1.29 | 5.59 | (1.704) | 0.144", "1.59 | 6.89 | – | 0.606", "1.89 | 8.20 | – | 1.405", "2.21 | 9.57 | – | 2.603"]}, "host_crystal": {"primitive_cell_Å": ["5.1136 0.0000 -0.0068", "0.0000 5.1816 0.0000", "-0.8647 0.0000 5.2237"], "supercell_matrix": [[-1, 2, -1], [1, 2, 1], [2, -1, -1]], "nearest_image_Å": 12.4, "means_over_directions_in_r²SCAN": {"optical_permittivity": 4.55, "static_permittivity": 17.6, "mean_longitudinal_optical_phonon_meV": 83}, "masses_of_one_band_and_valley_in_HSE06": {"electron": {"density_of_states": 1.6, "harmonic_mean": 1.3}, "hole": {"density_of_states": 3.1, "harmonic_mean": 2.7}}}, "notes_on_the_results": {"notes_with_values_in_HSE06_unless_they_name_another_method": ["O_i(-1) is never the lowest charge (a negative U), by at least 0.39 eV: 0 and -2 are equal at 2.50 eV from the valence band's edge."]}, "run_times": ["HSE06 relaxation and search for lower electronic states in our DFT code, 3 runs (145 atoms): 33 to 50 s each on one H200.", "HSE06 in our DFT code: both charges' relaxations, the points of both curves, and the searches for lower electronic states (145 atoms): 237 s on one H200.", "HSE06 relaxation of the perfect supercell, and band edges in the primitive cell, in our DFT code (144 atoms): 19 s on one H200.", "HSE06 electron–phonon couplings with the band edges in our DFT code (145 atoms): 155 s on one H200.", "DD-r²SCAN in our DFT code: both charges' relaxations, the points of both curves, and the searches for lower electronic states (145 atoms): 293 s on one H200.", "DD-r²SCAN relaxation of the perfect supercell, and band edges in the primitive cell, in our DFT code (144 atoms): 17 s on one H200.", "HISS in our DFT code: both charges' relaxations, the points of both curves, and the searches for lower electronic states (145 atoms): 321 s on one H200.", "HISS relaxation of the perfect supercell, and band edges in the primitive cell, in our DFT code (144 atoms): 49 s on one H200.", "r²SCAN in our DFT code: both charges' relaxations, the points of both curves, and the searches for lower electronic states (145 atoms): 599 s on 32 vCPUs (AMD EPYC).", "r²SCAN relaxation of the perfect supercell, and band edges in the primitive cell, in our DFT code (144 atoms): 20 s on 32 vCPUs (AMD EPYC)."]}